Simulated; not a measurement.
{"property": "core-level binding energies and their shifts (XPS)", "surface": "bare Al(111)", "species": "What this step leaves on the surface.", "step": "Ligand's decomposition on a metal, on bare Al(111): first OMe is adsorbed alone; and in this step it breaks at its C–H bond", "equation": "OMe* → H₂C=O* + H*", "notation": "A star marks what is bound to the surface.", "molecules": ["MeOH, methanol"], "structure_from": "r²SCAN+rVV10 in our DFT code relaxed it, after a search with a learned potential. In that functional the step's energy is +0.83 eV, where a negative one is downhill. That doesn't show that the step occurs, and the product may have lower forms.", "series": ["Core levels after a step on several surfaces: first OMe is adsorbed alone; and in this step it breaks at its C–H bond, changing the surface", "Core levels after a step on bare Al(111): first L is adsorbed alone; and in this step it breaks at its C–H bond, changing the ligand L"], "slab": "The slab was cut from the bulk crystal, with 4 atomic layers. The lowest 2 are held at the bulk's places. Here its cell has 64 Al, C, O and 3 H in all, on 1.10 nm², which makes 0.91 of the added species per nm².", "definition": "A binding energy is the energy that takes one electron out of that atom's core shell, with the other electrons relaxed and the nuclei held, as in the main line of an X-ray photoelectron spectrum (XPS). It counts from the Fermi level. For a shift from a gas, the clean face's work function is added. A shift is this line less the other, so that a positive one is a higher binding energy. Its initial-state part is the change in the depth of the shell's Kohn–Sham level without a hole, and its final-state part is the rest, which is negative where the hole is better screened. Satellites, multiplets and vibrations are left out.", "method": "Plane-wave PAW DFT in VASP 6.6.1, in r²SCAN, RPBE and PBEsol, all on that one structure, with a cutoff of 450 eV, real-space projectors, Gaussian smearing of 0.15 eV, a Γ-centred 3×3 mesh, and the Coulomb kernel cut off across the vacuum. The PAW files are Al_GW, C, O and H. Each energy is the difference of two self-consistent total energies, with and without the hole (ΔSCF). The hole is spherical and has no spin, and the rest of the core is frozen. The runs have no spin. The electron goes to the Fermi level. Our own classical correction, for a charge and its mirror image with the calculated dipole, takes out the repulsion of the hole's periodic images. Charges are Bader's, from critic2, and count the hole's own. They're only a rough guide to a shift, since a hole makes its atom's basin swell, and the border between two atoms of one element moves easily. So a species' gain of Bader electrons overstates what the hole draws from the slab, most of all where its atom is bonded to the surface. A bond here is a distance within about 0.4 Å of the sum of two covalent radii.", "scale": "The calculation gives only differences, so each functional is made to match one measured line of each element, which no shift depends on: O 1s at 539.9 eV in H2O gas (as given by Ozaki et al., 2016); C 1s at 290.84 eV in CH4 gas (as given by Wang and Chong, 2025); Al 2p3/2 at 72.7 eV from the Fermi level in aluminium (as given by Preobrajenski et al., 2021).", "known_errors": "Our lab check was on faces of metals, clean and with atoms or small molecules. r²SCAN missed 19 measured shifts of the substrate's own top atoms by 0.07 eV on average, or 20% of their mean size (RPBE by 0.06 eV and PBEsol by 0.06 eV), and by 0.1 at most, and had the right sign in 15 of the 15 of 0.2 eV or more. It missed 34 binding energies by 0.20 eV on average, or 0.05% (RPBE by 0.26 eV and PBEsol by 0.27 eV), and by 0.7 at most. In a change of those from one species or surface to another it missed by 0.29 eV, or 23% of the changes' mean size. That met our own marks. It had no case like this one, with such a species on this sort of substrate, so these values' errors may be larger. On the molecules by which we chose the PAW files, r²SCAN's shifts differed on average from those of all-electron PySCF, whose whole core relaxes, by 0.03 eV for O (2%; 8 molecules; 0.05 eV in the final-state part alone), 0.05 eV for C (1%; 10 molecules; 0.03 eV in the final-state part alone) and 0.15 eV for Al (6%; 6 molecules; 0.09 eV in the final-state part alone). In tests on Al, Cu or Ru, a line moved by 0.02 eV on average and 0.07 at most with the holes twice as far apart, at the same coverage (6 holes, in PBEsol); by 0.01 eV on average and 0.02 at most with a finer k-mesh (6 holes, in PBEsol); by 0.04 eV on average and 0.14 at most with a cutoff of 600 eV and exact projectors (6 holes, in r²SCAN). At the top of a tall species the holes' distance moved one by 0.11 eV. No thicker slab of a metal was tested. No shift of a surface species from a free molecule was checked against measurements, and such a one also has the error of the face's vacuum level. The lines are for this coverage, and include the field of the species in the other cells. In three PBEsol tests outside metals, a quarter of the coverage moved a line by 0.14 to 0.37 eV, or 14 to 27% of the species' change to the vacuum level. A line also depends on its structure: bonds 0.02 Å shorter moved one molecule's Hf 4f by 0.22 eV.", "substrate": {"about": "Its own lines are of a hole in a supercell of 64 atoms of the bulk crystal, at the slab's calculated lattice. The scales' crystals have lattices of their own, so even a pure metal's line can differ a little from the one that sets its scale.", "binding_energy_eV": {"Al 2p3/2": {"r²SCAN": 72.65, "RPBE": 72.64, "PBEsol": 72.64}}, "clean_face's_work_function_eV": {"r²SCAN": 4.07, "RPBE": 3.97, "PBEsol": 4.1}, "work_function_with_the_species_in_r²SCAN_eV": 3.91}, "lines": [{"line": "O 1s", "atom": "O1", "which_is": "O in CH2O, bonded to C, and to 2 Al of the surface", "atoms_like_it_with_itself": 1, "bond_lengths_ang": {"C": [1.49], "surface Al": [1.87, 1.88]}, "height_over_the_clean_face's_outermost_heavy_atom_ang": 1.2, "binding_energy_eV": {"r²SCAN": 531.89, "RPBE": 531.85, "PBEsol": 532.05}, "shifts": [{"from": "free MeOH's O bonded to H and C", "eV": {"r²SCAN": -3.15, "RPBE": -3.27, "PBEsol": -3.03}, "initial-state_part_in_r²SCAN_eV": 1.17, "final-state_part_in_r²SCAN_eV": -4.32}], "in_r²SCAN": {"bader_charge_without_and_with_the_hole_e": [-1.48, -0.92], "species'_gain_of_bader_electrons_with_the_hole": 0.39, "correction_for_the_hole's_images_already_included_eV": 0.0}}, {"line": "C 1s", "atom": "C2", "which_is": "C in CH2O, bonded to 2 H and O, and to Al of the surface", "atoms_like_it_with_itself": 1, "bond_lengths_ang": {"H": [1.09, 1.09], "O": [1.49], "surface Al": [2.01]}, "height_over_the_clean_face's_outermost_heavy_atom_ang": 1.8, "binding_energy_eV": {"r²SCAN": 284.86, "RPBE": 284.85, "PBEsol": 284.96}, "shifts": [{"from": "free MeOH's C bonded to 3 H and O", "eV": {"r²SCAN": -3.57, "RPBE": -3.62, "PBEsol": -3.42}, "initial-state_part_in_r²SCAN_eV": 0.08, "final-state_part_in_r²SCAN_eV": -3.65}], "in_r²SCAN": {"bader_charge_without_and_with_the_hole_e": [-0.22, -0.84], "species'_gain_of_bader_electrons_with_the_hole": 0.46, "correction_for_the_hole's_images_already_included_eV": -0.02}}, {"line": "Al 2p3/2", "atom": "Al3", "which_is": "surface Al bonded to 7 Al, and to C of the species", "atoms_like_it_with_itself": 1, "bond_lengths_ang": {"Al": "2.66 to 2.98", "species C": [2.01]}, "height_over_the_clean_face's_outermost_heavy_atom_ang": 0.2, "binding_energy_eV": {"r²SCAN": 72.69, "RPBE": 72.71, "PBEsol": 72.7}, "shifts": [{"from": "the substrate's own line", "eV": {"r²SCAN": 0.03, "RPBE": 0.07, "PBEsol": 0.06}, "initial-state_part_in_r²SCAN_eV": -0.09, "final-state_part_in_r²SCAN_eV": 0.12}], "in_r²SCAN": {"bader_charge_without_and_with_the_hole_e": [0.95, -0.33], "correction_for_the_hole's_images_already_included_eV": 0.0}}, {"line": "Al 2p3/2", "atom": "Al4", "which_is": "surface Al bonded to H and 9 Al", "atoms_like_it_with_itself": 1, "bond_lengths_ang": {"H": [1.79], "Al": "2.70 to 3.00"}, "height_over_the_clean_face's_outermost_heavy_atom_ang": 0.0, "binding_energy_eV": {"r²SCAN": 72.76, "RPBE": 72.78, "PBEsol": 72.78}, "shifts": [{"from": "the substrate's own line", "eV": {"r²SCAN": 0.11, "RPBE": 0.13, "PBEsol": 0.14}, "initial-state_part_in_r²SCAN_eV": 0.17, "final-state_part_in_r²SCAN_eV": -0.06}], "in_r²SCAN": {"bader_charge_without_and_with_the_hole_e": [0.41, -1.04], "correction_for_the_hole's_images_already_included_eV": 0.0}}, {"line": "Al 2p3/2", "atom": "Al5", "which_is": "surface Al bonded to 8 Al, and to O of the species", "atoms_like_it_with_itself": 2, "bond_lengths_ang": {"Al": "2.71 to 2.89", "species O": [1.87]}, "height_over_the_clean_face's_outermost_heavy_atom_ang": 0.0, "binding_energy_eV": {"r²SCAN": 73.12, "RPBE": 73.13, "PBEsol": 73.12}, "shifts": [{"from": "the substrate's own line", "eV": {"r²SCAN": 0.47, "RPBE": 0.48, "PBEsol": 0.48}, "initial-state_part_in_r²SCAN_eV": 0.39, "final-state_part_in_r²SCAN_eV": 0.08}], "in_r²SCAN": {"bader_charge_without_and_with_the_hole_e": [0.61, -0.64], "correction_for_the_hole's_images_already_included_eV": 0.0}}], "agreement_of_the_functionals": {"shifts_whose_sign_they_agree_on": 4, "shifts_whose_sign_they_disagree_on": 0, "other_shifts_within_0.1_eV_of_zero_in_one_or_more": 1, "their_mean_span": "0.10 eV, or 7% of the shifts' mean size"}, "clean_face's_top_atoms'_binding_energies_in_r²SCAN_eV": ["Al bonded to 9 Al, 0.0 Å deep: 72.58", "Al bonded to 12 Al, 2.3 Å deep: 72.63"], "structure": {"about": "In Å, with z along the outward normal. The atoms with lines are numbered, and the rest of the species and the slab's nearest atoms follow.", "cell_ang": [[11.281, 0.0, 0.0], [-5.641, 9.77, 0.0], [0.0, 0.0, 20.0]], "atoms": ["O1 0.00 0.00 0.00", "C2 0.00 -1.35 0.64", "Al3 0.03 -2.50 -1.01", "Al4 4.20 4.97 -1.22", "Al5 1.43 0.32 -1.16", "H 0.88 -1.39 1.29", "H -0.89 -1.41 1.26", "H 3.99 6.49 -0.30", "Al -1.46 0.30 -1.14", "Al 1.43 -4.75 -1.21", "Al 2.79 2.67 -1.21", "Al 5.63 2.62 -1.20", "Al 4.22 3.46 -3.54", "Al 4.21 0.24 -1.19", "Al -0.03 -3.85 -3.49", "Al 1.38 5.15 -1.24", "Al -0.02 1.04 -3.48", "Al 2.80 1.04 -3.53", "Al 2.82 5.94 -3.49", "Al 2.84 -2.21 -1.25", "Al 1.35 -1.40 -3.44", "Al -0.02 2.79 -1.31", "Al -2.90 -2.17 -1.21", "Al -1.39 -1.41 -3.39"]}, "run_times": ["the ground state of a slab in VASP, in PBEsol and then RPBE and then r²SCAN (69 atoms): 385 s on 16 vCPUs (AMD EPYC).", "a core hole of a slab in VASP, in PBEsol and then RPBE and then r²SCAN, 5 runs (69 atoms): 234 to 482 s each on 16 vCPUs (AMD EPYC, Intel Xeon)."]}